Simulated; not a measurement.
{"formula": "Ba3Sr9Al4O16F4", "space_group": "P422", "property": "phonon spectrum", "method": {"name": "harmonic phonons by finite displacements in r²SCAN", "program": "The DFT code for the forces and phonopy 4.13 for the interpolation, with our own scripts for the force constants and sums", "known_error": "In our tests of r²SCAN on insulators without moments, the highest optical frequency at Γ, without any longitudinal shift, was typically 1.3% from the measured one (91 crystals) and the entropy at 298 K 1.2% (62), with nine in ten within about 6 and 4%, but one soft polar mode was 30% too low."}, "notes": ["The force constants are from frozen waves at 6 distinct wavevectors, on a superlattice that is at least 13 Å across.", "The LO–TO splitting is from Born charges and ε∞ found by perturbation theory with r²SCAN.", "The optical frequencies at Γ are without the shift of the longitudinal modes.", "The sums over the modes are given whether or not the crystal survives to each temperature, and leave out anharmonicity and thermal expansion.", "An instability between the calculated wavevectors could be missed, as could a weak one to a uniform strain.", "The Debye temperature is that of a Debye spectrum with the same mean frequency, and can lie far from the usual one, which rests on the sound waves.", "The dispersion's lines are in the reciprocal axes of the conventional cell, and run from Γ up to the wave that doubles the primitive cell. A point with * is interpolated, which is least sure for the lowest branches, and can make a real mode imaginary. At ζ = 0 the longitudinal modes have their shift for that direction. Only the lowest and the highest modes are listed, and … stands for the rest.", "The remaining notes are on the crystal's structure and ground state.", "The gap in r²SCAN is typically 20 to 30% too narrow, by our tests."], "structure": {"cell": {"a": 6.868, "c": 11.187}, "sites": [["Ba", "1a", 0, 0, 0], ["Ba", "1b", 0, 0, 0.5], ["Ba", "1c", 0.5, 0.5, 0], ["Sr", "1d", 0.5, 0.5, 0.5], ["Sr", "8p", 0.1694, 0.3322, 0.2512], ["Al", "2e", 0.5, 0, 0], ["Al", "2f", 0.5, 0, 0.5], ["O", "8p", 0.1396, 0.3616, 0.8963], ["O", "8p", 0.1429, 0.3633, 0.6024], ["F", "2g", 0, 0, 0.2515], ["F", "2h", 0.5, 0.5, 0.2567]], "relaxed_in": "r²SCAN", "starting_structure": "a calculated one from the Materials Project"}, "values": {"has_imaginary_modes": false, "highest_frequency_cm-1": 808, "optical_frequencies_at_gamma_cm-1": [69, 69, 81, 81, 82, 88, 88, 96, 96, 97, 100, 100, 117, 118, 121, 121, 121, 131, 132, 136, 136, 136, 140, 145, 156, 156, 157, 157, 160, 165, 171, 171, 172, 172, 173, 178, 178, 184, 184, 184, 192, 192, 192, 194, 196, 196, 206, 206, 211, 214, 217, 235, 237, 237, 244, 246, 247, 249, 249, 254, 257, 269, 269, 272, 272, 276, 289, 289, 294, 312, 312, 317, 349, 359, 362, 400, 400, 418, 418, 418, 424, 424, 426, 426, 427, 448, 454, 457, 492, 667, 667, 678, 679, 679, 680, 687, 692, 692, 700, 710, 710, 724, 731, 735, 803], "highest_longitudinal_frequency_at_gamma_cm-1": 808, "frequencies_at_zone_boundary_cm-1": {"Z": [51, 51, 51, 51, 72, 72, 84, 87, 87, 87, 88, 96, 96, 99, 104, 104, 119, 120, 128, 128, 131, 131, 135, 135, 135, 140, 145, 149, 151, 160, 160, 164, 165, 170, 170, 170, 173, 173, 178, 178, 184, 184, 188, 192, 194, 194, 197, 197, 198, 198, 203, 204, 223, 231, 240, 242, 245, 245, 247, 247, 247, 256, 259, 264, 270, 270, 272, 272, 296, 296, 298, 298, 327, 330, 335, 342, 350, 358, 413, 413, 415, 415, 419, 419, 420, 424, 424, 425, 458, 462, 474, 475, 669, 669, 674, 674, 679, 686, 686, 694, 699, 699, 706, 706, 727, 734, 798, 808], "X": [66, 68, 71, 73, 75, 78, 85, 85, 96, 97, 98, 101, 109, 116, 116, 118, 121, 126, 127, 131, 133, 135, 135, 137, 138, 139, 140, 140, 142, 145, 149, 150, 150, 163, 168, 169, 175, 182, 182, 185, 186, 187, 190, 194, 195, 196, 199, 208, 214, 214, 214, 217, 219, 221, 221, 228, 232, 234, 238, 239, 247, 249, 264, 266, 277, 285, 286, 292, 295, 297, 298, 302, 304, 304, 310, 313, 348, 349, 388, 389, 406, 407, 423, 424, 440, 442, 453, 454, 454, 458, 475, 475, 671, 671, 673, 674, 684, 685, 688, 689, 700, 706, 728, 728, 732, 735, 761, 762], "R": [66, 68, 74, 75, 78, 78, 79, 80, 96, 100, 101, 101, 104, 112, 114, 114, 124, 127, 129, 133, 134, 135, 135, 135, 136, 138, 143, 143, 144, 145, 147, 149, 159, 160, 167, 169, 171, 174, 179, 183, 191, 192, 194, 199, 202, 204, 206, 206, 210, 213, 213, 216, 219, 224, 225, 227, 228, 230, 231, 234, 255, 258, 259, 260, 280, 281, 289, 291, 293, 294, 300, 301, 301, 304, 309, 310, 361, 362, 366, 366, 417, 417, 420, 422, 443, 447, 447, 450, 467, 468, 468, 468, 673, 673, 674, 674, 680, 682, 684, 684, 713, 715, 715, 717, 748, 749, 754, 755], "M": [69, 69, 85, 85, 91, 91, 91, 92, 94, 95, 100, 106, 108, 111, 111, 111, 115, 115, 118, 118, 119, 119, 130, 131, 131, 145, 151, 155, 158, 167, 168, 168, 168, 170, 172, 172, 173, 174, 175, 175, 176, 176, 189, 189, 190, 190, 196, 196, 214, 227, 230, 230, 231, 234, 234, 234, 241, 242, 245, 245, 250, 251, 254, 260, 260, 265, 270, 273, 282, 282, 289, 289, 300, 300, 307, 307, 345, 345, 397, 398, 398, 398, 420, 422, 449, 451, 453, 453, 455, 458, 485, 485, 665, 669, 678, 678, 685, 687, 687, 689, 693, 696, 726, 729, 729, 731, 763, 763], "A": [70, 70, 88, 88, 89, 91, 92, 92, 92, 92, 96, 96, 110, 112, 112, 114, 119, 119, 126, 126, 129, 130, 136, 138, 142, 145, 145, 145, 145, 152, 157, 165, 168, 169, 171, 171, 175, 178, 183, 183, 185, 186, 186, 186, 187, 187, 188, 188, 214, 221, 224, 225, 237, 237, 238, 238, 245, 245, 247, 247, 247, 248, 251, 252, 258, 264, 264, 266, 288, 288, 289, 289, 298, 298, 302, 302, 369, 369, 372, 372, 409, 410, 411, 413, 450, 453, 454, 456, 470, 470, 472, 472, 669, 670, 674, 678, 679, 679, 687, 687, 712, 714, 715, 721, 744, 744, 751, 751]}, "dispersion_cm-1": {"(ζ, 0, 0)": {"ζ = 0": [0, 0, 0, 69, 72, 81, 81, 82, 88, 88, 96, 96, 97, 100, 104, 117, 118, 121, 121, "…", 724, 731, 735, 752, 803], "ζ = 1/4*": [39, 42, 64, 70, 73, 81, 83, 85, 88, 94, 96, 99, 102, 102, 107, "…", 726, 730, 742, 747, 789], "ζ = 1/2": [66, 68, 71, 73, 75, 78, 85, 85, 96, 97, 98, 101, 109, 116, 116, "…", 728, 732, 735, 761, 762]}, "(ζ, ζ, 0)": {"ζ = 0": [0, 0, 0, 69, 72, 81, 81, 82, 88, 88, 96, 96, 97, 100, 104, 117, 118, 121, 121, "…", 724, 731, 735, 752, 803], "ζ = 1/4*": [52, 59, 71, 72, 83, 84, 86, 88, 91, 96, 97, 101, 102, 102, 112, "…", 726, 730, 733, 758, 779], "ζ = 1/2": [69, 69, 85, 85, 91, 91, 91, 92, 94, 95, 100, 106, 108, 111, 111, 111, 115, 115, 118, 118, 119, "…", 696, 726, 729, 729, 731, 763, 763]}, "(0, 0, ζ)": {"ζ = 0": [0, 0, 0, 69, 69, 81, 81, 83, 88, 88, 96, 96, 97, 100, 100, 117, 118, 121, 121, 121, 132, 136, 136, 136, "…", 710, 710, 724, 735, 798, 808], "ζ = 1/4*": [27, 27, 46, 66, 69, 72, 76, 85, 88, 88, 96, 97, 98, 102, 102, "…", 709, 726, 735, 798, 808], "ζ = 1/2": [51, 51, 51, 51, 72, 72, 84, 87, 87, 87, 88, 97, 97, 99, 104, 104, 119, 120, 128, 128, 131, 131, 135, "…", 706, 706, 727, 734, 798, 808]}}, "density_of_states": {"bin_width_cm-1": 50, "percent_of_modes": [0, 10, 17, 16, 13, 10, 5, 3, 6, 5, 0, 0, 0, 8, 5, 2, 0]}, "mean_frequency_cm-1": 295, "mean_frequency_by_element_cm-1": {"Ba": 105, "Sr": 148, "Al": 482, "O": 378, "F": 253}, "debye_temperature_of_the_mean_frequency_K": 567, "widest_gap_cm-1": 172, "branch_groups": [{"branches": 92, "range_cm-1": [0, 493], "kinetic_energy_percent": {"O": 40, "Sr": 29, "F": 13}}, {"branches": 16, "range_cm-1": [665, 808], "kinetic_energy_percent": {"O": 68, "Al": 32}}], "zero_point_energy_meV_per_atom": 54.9, "vibrational_free_energy_meV_per_atom": {"50 K": 55, "100 K": 53, "200 K": 40, "298 K": 19, "600 K": -83, "1000 K": -276}, "vibrational_entropy_J_per_K_mol_atoms": {"50 K": 1.8, "100 K": 6.8, "200 K": 16.6, "298 K": 24.2, "600 K": 39.8, "1000 K": 52.1}, "isochoric_heat_capacity_J_per_K_mol_atoms": {"50 K": 4.2, "100 K": 10.7, "200 K": 17.4, "298 K": 20.5, "600 K": 23.6, "1000 K": 24.4}, "isochoric_specific_heat_at_298_K_J_per_g_K": 0.45, "mean_on_site_force_constant_N_per_m": {"Ba": 106, "Sr": 131, "Al": 446, "O": 173, "F": 76}, "rms_displacement_along_one_axis_at_298_K_Å": {"Ba": 0.081, "Sr": 0.079, "Al": 0.066, "O": 0.094, "F": 0.096}, "rms_displacement_along_one_axis_at_0_K_Å": {"Ba": 0.036, "Sr": 0.039, "Al": 0.043, "O": 0.061, "F": 0.062}, "rms_displacement_by_axis_at_298_K_Å": {"Ba": {"c": 0.075, "perpendicular to c": 0.084}, "Sr": {"c": 0.078, "perpendicular to c": 0.079}, "Al": {"c": 0.059, "perpendicular to c": 0.069}, "O": {"c": 0.083, "perpendicular to c": 0.099}, "F": {"c": 0.11, "perpendicular to c": 0.088}}}, "ground_state": {"method": "r²SCAN", "program": "dft", "energy_above_hull_meV_per_atom": 0, "magnetic_order": "none"}, "notes_on_the_results": {"notes": ["The zone's boundary is listed only where a wave doubles the cell. The softest mode there has 43% of its kinetic energy on Sr, 38% on Ba and 11% on O, and moves the atoms mostly perpendicular to c. Ba moves furthest."]}, "run_times": {"this_property": ["r²SCAN single point (36 atoms, 32 k-points): 42 s on 4 vCPUs (AMD EPYC).", "r²SCAN single point, 136 runs: from 16 s (36 atoms, 32 k-points) to 46 s (72 atoms, 16 k-points) on 16 vCPUs (AMD EPYC), summing to 72 min.", "r²SCAN DFPT permittivity and Born charges with their ground state (36 atoms, 16 k-points, further k-points of its own for the field's response): 29 s on 16 vCPUs (AMD EPYC).", "phonopy, phonon spectrum and thermal properties from given force constants (36 atoms): 5 s on 4 vCPUs (AMD EPYC).", "phonopy, phonon density of states from given force constants (36 atoms): 3 s on 4 vCPUs (AMD EPYC).", "phonopy, phonon dispersion from given force constants (36 atoms): 2 s on 4 vCPUs (AMD EPYC).", "Together these used 19 vCPU-hours."]}}